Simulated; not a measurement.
{"formula": "NO3Br", "space_group": "P2_12_12_1", "property": "second-order optical susceptibility", "method": {"name": "r²SCAN perturbation theory to third order, for the electrons at low frequency with the ions held, on the structure from r²SCAN+rVV10", "program": "The DFT code, with our own scripts for the figures over directions", "known_error": "In our tests on 17 crystals with gaps over 1.5 eV in r²SCAN, a main entry was typically 15% from the one measured with infrared light and at worst 3 times it, in NaNO₂, and small entries were far rougher."}, "notes": ["The response has local fields but no excitons, and keeps r²SCAN's own gap, which is about 2.5 eV on its k-mesh, though a mesh can miss the band edges.", "d is half of χ⁽²⁾, in Voigt's notation with x, y and z along a, b and c. Symmetry, and Kleinman's at low frequency, gives the entries that aren't listed, and all change sign in the inverted crystal.", "A powder's d is Kurtz and Perry's root mean square over orientations, which ignores phase matching. The largest d is a size, without its sign.", "Miller's ratio is the powder's d over the cube of the mean linear susceptibility.", "The remaining notes are on the crystal's structure and ground state.", "The gap in r²SCAN+rVV10 is typically 20 to 30% too narrow, by our tests."], "structure": {"cell": {"a": 4.078, "b": 6.507, "c": 11.492}, "sites": [["N", "4a", 0.1722, 0.0131, 0.4719], ["Br", "4a", 0.2394, 0.0202, 0.2308], ["O", "4a", 0.0287, 0.0745, 0.5618], ["O", "4a", 0.0319, 0.0945, 0.3768], ["O", "4a", 0.0988, 0.1008, 0.9669]], "relaxed_in": "r²SCAN+rVV10", "starting_structure": "a calculated one from the Materials Project"}, "values": {"powder_d_pm_per_V": 0.84, "largest_d_with_pump_and_harmonic_polarised_alike_pm_per_V": 1.15, "light_polarised_for_that_d": "at θ = 55° from z and φ = 45° from x", "d_pm_per_V": {"d14": 1.0}, "refractive_indices_for_light_polarised": {"along a": 1.564, "along b": 1.533, "along c": 2.403}, "miller_ratio_pm_per_V": 0.052}, "ground_state": {"method": "r²SCAN+rVV10", "program": "dft", "energy_above_hull_meV_per_atom": 39, "magnetic_order": "none"}, "run_times": {"this_property": ["r²SCAN DFPT Raman tensors and χ⁽²⁾ with their ground state (20 atoms, 48 k-points, 120-point k-mesh for the density and further k-points of its own for the field's response): 2.8 min on 16 vCPUs (Intel Xeon)."]}}